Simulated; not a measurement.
{"formula": "Mg2CrN3", "space_group": "Cmc2_1", "property": "Bader charges", "method": {"name": "r²SCAN, with Bader's analysis of the density", "program": "our DFT code", "known_error": "In our tests on over 100 crystals, our DFT code's and VASP's mean charges of an element differed by 0.01 e in the median, and by about 0.3 e at most, in perchlorates, where our DFT code's match a calculation with all the electrons."}, "notes": ["Sites are numbered by element in the order of the structure's list, and are given only where an element's atoms differ by 0.05 e or more.", "A Bader charge is not an oxidation state: in a salt it's usually smaller, and in an alloy it also counts how the atoms share the space.", "Our own script averages the atoms' charges, and gives any maximum of the density on a bond between two like atoms of a non-metal or metalloid to those atoms.", "The remaining notes are on the crystal's structure and ground state.", "r²SCAN can choose the wrong magnetic order, or give one to a crystal that really has none."], "caution": "The crystal's structure or ground state is in some doubt; see the notes after the results.", "values": {"mean_charges_e": {"Mg": 1.71, "Cr": 1.79, "N": -1.74}, "charges_of_unlike_sites_e": {"N1": -1.62, "N2": -1.79}, "mean_basin_volumes_Å3": {"Mg": 5.2, "Cr": 7.9, "N": 17.3}}, "structure": {"cell": {"a": 9.978, "b": 5.821, "c": 4.83}, "sites": [["Mg", "8b", 0.1625, 0.17, 0], ["Cr", "4a", 0, 0.3279, 0.4841], ["N", "4a", 0, 0.3716, 0.1079], ["N", "8b", 0.1492, 0.1844, 0.555]], "relaxed_in": "r²SCAN", "starting_structure": "a calculated one from the Materials Project"}, "ground_state": {"method": "r²SCAN", "program": "our DFT code", "energy_above_hull_meV_per_atom": 26, "magnetic_order": "ferromagnetic"}, "notes_on_the_results": {"notes": ["The remaining notes are on the crystal's structure and ground state.", "Calculated moments can open a gap as narrow as this crystal's in one that is really a metal, as r²SCAN's do in TaSe₂, though a real gap may also be wider."]}, "run_times": {"this_property": ["Our DFT code, r²SCAN single point with Bader charges (12 atoms, 256 k-points, spin-polarised): 53 s on 4 vCPUs (AMD EPYC)."]}}